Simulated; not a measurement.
{"formula": "Cs7Co4Se8", "space_group": "C2/c", "property": "refractive index and optical absorption", "method": {"name": "r²SCAN+rVV10 by independent particles, moved to HSE06's gap, without excitons, local fields, phonons or spin–orbit coupling", "program": "dft", "known_error": "We have no test on magnets, and in our tests on 54 other crystals with direct gaps over 1.2 eV, it missed the refractive index measured below the gap by 3% on average."}, "notes": ["HSE06 can open a false gap in a magnetic chalcogenide, pnictide or intermetallic compound of V, Cr, Fe, Co or Ni that is really a metal, or make a real gap far too wide: in one of our tests three times the measured one.", "The onsets share the error of HSE06's gap. In our tests on 44 magnetic insulators of 3d metals, HSE06 missed the measured gap, mostly an edge of absorption, by 0.7 eV on average, and was usually too wide.", "Coordinates of k are in the reciprocal axes of the conventional cell.", "The remaining notes are on the crystal's structure and ground state.", "r²SCAN's large moments can open a gap in a chalcogenide or pnictide of Fe, Co or Ni that is really a metal, as FeSe is, though a real gap may also be over twice as wide.", "r²SCAN+rVV10 can choose the wrong magnetic order, or give one to a crystal that really has none."], "caution": "Some of these results are doubtful; see the notes after them.", "structure": {"cell": {"a": 19.342, "b": 8.747, "c": 17.042, "beta": 117.47}, "sites": [["Cs", "4e", 0, 0.2315, 0.25], ["Cs", "8f", 0.0023, 0.2507, 0.4852], ["Cs", "8f", 0.237, 0.2363, 0.1111], ["Cs", "8f", 0.2406, 0.2456, 0.3616], ["Co", "8f", 0.0584, 0.1631, 0.7259], ["Co", "8f", 0.0596, 0.3726, 0.8335], ["Se", "8f", 0.0776, 0.4318, 0.7033], ["Se", "8f", 0.0798, 0.1036, 0.8759], ["Se", "8f", 0.1343, 0.0093, 0.6851], ["Se", "8f", 0.1403, 0.4743, 0.4513]], "relaxed_in": "r²SCAN+rVV10", "starting_structure": "a calculated one from the Materials Cloud three-dimensional crystals database, as copied in the data set Massive Atomic Diversity"}, "values": {"refractive_index_at_long_wavelengths": 2.27, "electronic_permittivity": 5.15, "refractive_index_at_589_nm": 1.76, "refractive_index_at_589_nm_by_polarisation": {"along b": 1.61, "at 8° from c": 1.78, "nearly perpendicular to the bc plane": 1.92}, "birefringence_at_long_wavelengths": 0.013, "birefringence_at_589_nm": 0.311, "abbe_number": null, "onset_of_direct_absorption_at_1_per_μm_eV": 1.48, "onset_above_band_gap_eV": 0.25, "onset_of_direct_absorption_at_10_per_μm_eV": 1.93, "direct_absorption_at_589_nm_per_μm": 8.9, "efficiency_of_an_ideal_solar_cell_0.5_μm_thick_by_direct_absorption_percent": 21.0}, "ground_state": {"method": "r²SCAN+rVV10", "program": "dft", "energy_above_hull_meV_per_atom": 0, "magnetic_order": "antiferromagnetic"}, "notes_on_the_results": {"notes": ["Every transition is moved up by 0.81 eV, which makes the least direct gap 1.26 eV, as in HSE06. The band gap in HSE06 is 1.23 eV, and without phonons nothing is absorbed between the two.", "The transition across r²SCAN+rVV10's least direct gap, at the zone-boundary point k = (1, 0, −0.5), is forbidden or nearly so: its Kane energy 2|p|²/m is under 0.01 eV. No transition at that point up to 3.0 eV higher has a mean Kane energy of 1 eV.", "The polarisations' onsets lie close together: their spread, from where one reaches 1 per μm to where all do, is 0.07 eV.", "Up to 8 eV, the mean ε₂, smoothed by 0.1 eV, has 6 peaks, of which the lowest in energy and the most prominent are 3.9 at 2.0 eV, 3.5 at 2.7 eV, 3.6 at 3.2 eV and 4.6 at 6.3 eV.", "Light of 589 nm lies above the direct gap, so the index there is the real part of a complex one, which we haven't tested and which can change fast with the wavelength. The mean index doesn't rise from 656 nm to 486, where it is 3.12 and 2.77, so it has no Abbe number.", "Sunlight (AM1.5G) offers 38.4 mA/cm² above the band gap of 1.23 eV, of which a film 500 nm thick on a mirror, with no reflection at its front, absorbs 24.7. With only the radiative loss of a perfect absorber with that gap, a film's efficiency would be 21.0%. That is as uncertain as the absorption near the edge.", "The shift exceeds the gap that it corrects, so the strength of the absorption near the edge is uncertain. Where that absorption is strong, the index is uncertain too, even at long wavelengths. In a magnet one shift for all transitions is crude, and those within an ion's own shell, which colour many such crystals, are missing."]}, "run_times": {"this_property": ["HSE06 single point with band energies (38 atoms, 3 k-points, bands at 6 k-points, spin-polarised): 4.7 min on 32 vCPUs (Intel Xeon).", "r²SCAN+rVV10 single point with independent-particle optics (38 atoms, 30 k-points, 517 bands, k·p interpolation between the k-points, spin-polarised): 10 min on 16 vCPUs (Intel Xeon).", "r²SCAN+rVV10 single point with independent-particle optics, with its SCF unconverged, 2 runs (38 atoms, 30 k-points, 1 k-point for the optics, 90 empty bands, spin-polarised): 30 to 35 min each on 16 vCPUs.", "r²SCAN+rVV10 single point with independent-particle optics (38 atoms, 30 k-points, 1 k-point for the optics, 90 empty bands, spin-polarised): 39 min on 32 vCPUs (Intel Xeon).", "Together these used 44 vCPU-hours."]}}